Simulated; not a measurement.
{"formula": "V3O4F2", "space_group": "P2_1", "property": "relaxed structure and formation energy", "method": {"name": "r²SCAN+U (U = 1 eV on V)", "program": "dft", "known_error": "On oxides and halides with a U in our tests, it missed measured formation enthalpies by 0.03 eV per atom and volumes by 1% on average. Its competing phases and elements may have used any of our builds. Put on one zero, their energies agreed within 0.13 meV per atom in nine of ten, but about one magnetic run in fifty ended in another state."}, "notes": ["A learned potential took the relaxation's first steps, and DFT finished it. No distortion of lower symmetry was looked for, except any that an order of spins or orbitals brings, so the crystal may be unstable against one.", "The hull is built from a list of measured and predicted phases of these elements, in the same method. Most of those were relaxed by a learned potential and then loosely by DFT, which in a few left the potential's cell as it was.", "The energies of the metals with a U, and of O₂, F₂ and Cl₂, each have a shift that is fitted to measured formation enthalpies.", "In our tests on fluorides of Cr and Co, the method favoured the metal's higher valence by about 0.2 eV per metal atom, which bears on the energy above the hull.", "A label such as V1 counts that element's sites, in the structure's order.", "The formation energy is relative to V's fitted energy, O₂'s fitted energy and F₂'s fitted energy.", "The relaxed crystal is itself among the listed phases, one from the Materials Project.", "In our tests on oxides, the gap in r²SCAN with a U missed measured ones by 0.5 eV on average, and was about as often too wide as too narrow.", "r²SCAN+U can choose the wrong magnetic order, or give one to a crystal that really has none."], "caution": "Some of these results are doubtful; see the notes after them.", "structure": {"cell": {"a": 5.512, "b": 4.57, "c": 7.583, "beta": 92.97}, "sites": [["V", "2a", 0.0823, 0, 0.3473], ["V", "2a", 0.2675, 0.539, 0.0054], ["V", "2a", 0.3929, 0.0452, 0.6891], ["O", "2a", 0.1207, 0.8288, 0.5741], ["O", "2a", 0.2113, 0.3213, 0.7734], ["O", "2a", 0.2908, 0.7121, 0.2354], ["O", "2a", 0.444, 0.8323, 0.8943], ["F", "2a", 0.0569, 0.2142, 0.1], ["F", "2a", 0.3914, 0.2278, 0.4417]], "relaxed_in": "r²SCAN+U (U = 1 eV on V)", "before_relaxation": {"source": "a calculated one from the Materials Project", "space_group": "P2_1", "cell": {"a": 5.468, "b": 4.601, "c": 7.518, "beta": 94.91}, "sites": [["V", "2a", 0.0661, 0, 0.345], ["V", "2a", 0.2726, 0.5351, 0.009], ["V", "2a", 0.4085, 0.0388, 0.6897], ["O", "2a", 0.1195, 0.8309, 0.5749], ["O", "2a", 0.2169, 0.3298, 0.7785], ["O", "2a", 0.281, 0.7279, 0.2392], ["O", "2a", 0.4473, 0.8216, 0.9028], ["F", "2a", 0.0488, 0.2207, 0.0997], ["F", "2a", 0.3827, 0.2282, 0.4401]]}}, "values": {"formation_energy_eV_per_atom": -2.72, "energy_above_hull_meV_per_atom": 9, "band_gap_eV": 0.42, "gap_is_direct": false, "least_direct_gap_eV": 0.44, "density_g_per_cm3": 4.44, "volume_Å3_per_atom": 10.6, "magnetic_order": "ferromagnetic", "kind_of_order_is_decided_in_this_method": true, "net_moment_μB_per_formula_unit": 5.0, "dimensions_of_bonding": 3, "is_polar": true, "nearest_neighbours_Å": {"V–O": 1.75, "V–F": 2.04}, "neighbours": {"V1 and V2": "4 O at 1.88 to 2.03 Å and 2 F at 2.04 to 2.11 Å [VO₄F₂ octahedron, angles 76 to 107°]", "V3": "4 O (1 at 1.75, 1 at 1.84 and 2 at 1.96 Å) and 2 F at 2.05 and 2.15 Å [VO₄F₂ octahedron, uneven bonds, angles 80 to 101°]", "O1 and O3": "3 V at 1.89 to 1.98 Å", "O2": "3 V (1 at 1.75, 1 at 1.99 and 1 at 2.03 Å)", "O4": "3 V (1 at 1.84, 1 at 1.88 and 1 at 1.97 Å)", "F1 and F2": "3 V at 2.04 to 2.15 Å"}, "shortest_distances_of_other_pairs_Å": {"V–V": 2.9}, "lowest_mixture_of_other_formulas": [{"formula": "V2O3F", "space_group": "Imma", "share_of_atoms": 0.667, "formation_energy_eV_per_atom": -2.67, "structure_is_from": "the Materials Project"}, {"formula": "VOF", "space_group": "Pmn2_1", "share_of_atoms": 0.333, "formation_energy_eV_per_atom": -2.847, "structure_is_from": "our own calculations"}], "energy_above_that_mixture_meV_per_atom": 9}, "notes_on_the_results": {"notes": ["Through its 4 O and 2 F, each V shares edges with 2 V, and corners with 8 V (V–O/F–V 123 to 136°).", "Another structure of this formula, one from the Materials Project in space group Pmn2_1, lies 8 meV per atom below the crystal. That structure has a formation energy of −2.728 eV per atom and 10.5 Å³ per atom, and is listed with 18 atoms in its primitive cell. On its own mesh of k-points, that structure's gap is 0.2 eV in r²SCAN+U (a full calculation may find another magnetic order, and a gap that differs by about 1 eV).", "Occupations of the d shells' natural orbitals, out of 1 for each spin, with U = 1 eV on V: V1, majority 0.97, 0.92, 0.30, 0.20, 0.18 and minority 0.22, 0.17, 0.11, 0.07, 0.06; V2, majority 0.97, 0.90, 0.29, 0.22, 0.21 and minority 0.22, 0.18, 0.11, 0.07, 0.06; V3, majority 0.97, 0.37, 0.34, 0.30, 0.28 and minority 0.27, 0.25, 0.16, 0.15, 0.09.", "The electrons with a U may settle in several states, and this is the lowest that a search found in this cell.", "The band gap is indirect, from a point near k = (0.3, 0, 0.39) to a point near k = (0.1, 0, −0.4). At their nearest, the two edges' k-points lie 0.28 Å⁻¹ apart. Both edges of the gap belong to the majority spin. The least direct gap within one spin lies at a point near k = (0.21, 0.14, 0.31). Here k is in the reciprocal axes of the conventional cell."]}, "run_times": {"relaxation_and_ground_state": ["The learned potential PET-OMat, first guess at the structure, which DFT may not use (18 atoms): 12 s on 4 vCPUs (AMD EPYC).", "r²SCAN+U single point, 5 runs (18 atoms): from 12 s (24 k-points, spin-polarised, light settings) to 41 s (48 k-points, spin-polarised) on 4 vCPUs (AMD EPYC), summing to 2.1 min.", "r²SCAN+U single point, 39 runs (spin-polarised): from 14 s (18 atoms, 96 k-points, light settings) to 58 s (36 atoms, 96 k-points) on 16 vCPUs (AMD EPYC), summing to 15 min.", "r²SCAN+U search for the lowest filling of the orbitals, 2 runs (18 atoms, 18 k-points, spin-polarised, light settings): 25 s to 2.5 min each on 4 vCPUs (AMD EPYC).", "r²SCAN+U relaxation, 7 runs (spin-polarised): from 43 s (18 atoms, 96 k-points, 8 steps) to 73 s (36 atoms, 48 k-points, 9 steps) on 16 vCPUs (AMD EPYC), summing to 6.9 min.", "r²SCAN+U single point with band energies, 2 runs (18 atoms, 192 k-points, spin-polarised): 28 s (bands at 45 k-points) and 49 s (bands at 200 k-points) on 16 vCPUs (AMD EPYC).", "Together these used 6.6 vCPU-hours."]}}